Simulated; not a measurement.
{"material": "WSSe on Mo₀.₇₅W₀.₂₅Te₂", "family": "stacked monolayers of transition-metal dichalcogenides", "design": {"first": "Mo0.75W0.25Te2", "second": "WSSe"}, "what": "The band offsets of one monolayer on another. The barrier for an electron is the second sheet's conduction edge less the first's, and for a hole the first's valence edge less the second's. Where a sheet's two faces are of different elements, the one named last faces the other sheet. A polar sheet's free structure may be given either way up. No sheet's stability was tested. Structures are Cartesian, in Å.", "method": "Each free sheet is relaxed in r²SCAN+rVV10 within its structure type, after a rough relaxation in PBEsol. Its band edges against the vacuum are HSE06's, with r²SCAN's shift by spin–orbit coupling. A slightly strained common cell, relaxed in r²SCAN+rVV10, adds the dipole that joining makes. It stands for a twisted or incommensurate stack, on which the spacing and binding depend. The sheets' mixing of states and screening of each other are left out, as are excitons, and an alloy is one ordered cell. All is in VASP, without spin polarisation.", "check_against_measurements": {"summary": "Five measured barriers for electrons, all between dichalcogenides of Mo, W or Pt, were missed by 0.07 eV on average, and the difference between two that share a sheet by 0.13 eV, against 0.29 for predicting no change. Three are differences of excitons' energies that neglect their binding, so are probably too small (Baranowski 2017, Catanzaro 2023, Zhao 2024), one is converted from a valence offset (Li 2021, with Goryca 2019's gaps), and the only one from tunnelling spectra was missed by 0.26 eV (Zhang 2025). No polar sheet, no sheet of Zr, Hf or Pd, and no gap or binding energy was checked.", "properties": {"barrier for electrons": {"bar": "missed, with only five measured junctions and four independent changes, where it asks for six of each (their error in a change was 0.13 eV, against 0.29 for predicting none)", "least_change_taken_as_resolved": "0.3 eV"}}, "failed": {"barrier for holes": "an error in a change of 1.12 eV, against a bar of 0.35 and 1.07 for predicting no change, mostly through three doubtful measurements among nine"}}, "warnings": ["The telluride alloy is in its prismatic form. Grown crystals with over about 8% of W are distorted semimetals instead (Rhodes et al., arXiv:1610.02480)."], "caution": "Some of these results are doubtful; see the notes after them.", "first": {"name": "Mo0.75W0.25Te2", "formula": "Mo3WTe8", "structure_type": "trigonal prisms, with the metals ordered in a 2×2 cell", "edges_against_the_facing_vacuum_eV": {"r2SCAN": {"valence": -4.986, "conduction": -3.826}, "HSE06": {"valence": -5.167, "conduction": -3.675}, "HSE06_with_spin_orbit_shift": {"valence": -5.002, "conduction": -3.675}}, "edges_in_this_cell's_zone": ["K", "K"], "gap_eV": 1.328, "least_direct_gap_eV": 1.328, "vacuum_rise_from_far_to_facing_side_eV": 0.0, "before_relaxing": {"symbols": ["Te", "Mo", "Te", "Te", "Mo", "Te", "Te", "Mo", "Te", "Te", "W", "Te"], "cell": [[7.1788, 0.0, 0.0], [-3.5894, 6.217023, 0.0], [0.0, 0.0, 17.58497]], "positions": [[0.0, 2.072341, 7.0], [0.0, 0.0, 8.792485], [0.0, 2.072341, 10.58497], [-1.7947, 5.180853, 7.0], [-1.7947, 3.108512, 8.792485], [-1.7947, 5.180853, 10.58497], [3.5894, 2.072341, 7.0], [3.5894, 0.0, 8.792485], [3.5894, 2.072341, 10.58497], [1.7947, 5.180853, 7.0], [1.7947, 3.108512, 8.792485], [1.7947, 5.180853, 10.58497]]}, "relaxed": {"symbols": ["Te", "Mo", "Te", "Te", "Mo", "Te", "Te", "Mo", "Te", "Te", "W", "Te"], "cell": [[7.085791, 0.0, 0.0], [-3.542896, 6.136475, 0.0], [0.0, 0.0, 17.594649]], "positions": [[-0.000804, 2.045028, 7.001864], [-3.540286, 6.134969, 8.797324], [-0.000804, 2.045028, 10.592785], [-1.771448, 5.113729, 7.0], [-1.771448, 3.071251, 8.797324], [-1.771448, 5.113729, 10.594649], [3.543699, 2.045028, 7.001864], [-0.00261, 6.134969, 8.797324], [3.543699, 2.045028, 10.592785], [1.771448, 5.114657, 7.001864], [1.771448, 3.068238, 8.797324], [1.771448, 5.114657, 10.592785]]}}, "second": {"name": "WSSe", "formula": "WSeS", "structure_type": "trigonal prisms, like MoS₂", "edges_against_the_facing_vacuum_eV": {"r2SCAN": {"valence": -5.272, "conduction": -3.432}, "HSE06": {"valence": -5.459, "conduction": -3.272}, "HSE06_with_spin_orbit_shift": {"valence": -5.229, "conduction": -3.325}}, "edges_in_this_cell's_zone": ["K", "K"], "gap_eV": 1.904, "least_direct_gap_eV": 1.904, "vacuum_rise_from_far_to_facing_side_eV": -0.709, "before_relaxing": {"symbols": ["S", "W", "Se"], "cell": [[3.1702, 0.0, 0.0], [-1.5851, 2.745474, 0.0], [0.0, 0.0, 17.387262]], "positions": [[0.0, 1.830316, 7.0], [0.0, 0.0, 8.583144], [0.0, 1.830316, 10.387262]]}, "relaxed": {"symbols": ["S", "W", "Se"], "cell": [[3.237731, 0.0, 0.0], [-1.618866, 2.803957, 0.0], [0.0, 0.0, 17.230382]], "positions": [[-0.0, 1.869305, 7.0], [-0.0, 0.0, 8.529773], [-0.0, 1.869305, 10.230382]]}}, "alignment": "type I, with both carriers lowest in Mo₀.₇₅W₀.₂₅Te₂", "barriers_from_first_into_second_eV": {"electron": 0.361, "hole": 0.215}, "stack": {"principal_strains": [[-0.0021, -0.0021], [0.0021, 0.0021]], "spacing_A": 3.746, "rigid_binding_meV_per_A2": 17.46, "rise_of_second_sheet_by_the_dipole_eV": 0.011, "before_relaxing": {"symbols": ["Te", "Mo", "Te", "Te", "Mo", "Te", "Te", "Mo", "Te", "Te", "W", "Te", "Te", "Mo", "Te", "Te", "Mo", "Te", "Te", "Mo", "Te", "Te", "W", "Te", "Te", "Mo", "Te", "Te", "Mo", "Te", "Te", "Mo", "Te", "Te", "W", "Te", "Te", "Mo", "Te", "Te", "Mo", "Te", "Te", "Mo", "Te", "Te", "W", "Te", "S", "W", "Se", "S", "W", "Se", "S", "W", "Se", "S", "W", "Se", "S", "W", "Se", "S", "W", "Se", "S", "W", "Se", "S", "W", "Se", "S", "W", "Se", "S", "W", "Se", "S", "W", "Se", "S", "W", "Se", "S", "W", "Se", "S", "W", "Se", "S", "W", "Se", "S", "W", "Se", "S", "W", "Se", "S", "W", "Se", "S", "W", "Se"], "cell": [[14.142292, 0.0, 0.0], [-7.071145, 12.247585, 0.0], [0.0, 0.0, 24.254031]], "positions": [[-0.000802, 2.040801, 7.001864], [-3.532968, 6.122289, 8.797324], [-0.000802, 2.040801, 10.592785], [-1.767786, 5.10316, 7.0], [-1.767786, 3.064903, 8.797324], [-1.767786, 5.10316, 10.594649], [3.536375, 2.040801, 7.001864], [-0.002604, 6.122289, 8.797324], [3.536375, 2.040801, 10.592785], [1.767787, 5.104086, 7.001864], [1.767787, 3.061897, 8.797324], [1.767787, 5.104086, 10.592785], [-3.536375, 8.164594, 7.001864], [-7.068541, 12.246082, 8.797324], [-3.536375, 8.164594, 10.592785], [-5.303359, 11.226952, 7.0], [-5.303359, 9.188696, 8.797324], [-5.303359, 11.226952, 10.594649], [0.000802, 8.164594, 7.001864], [-3.538177, 12.246082, 8.797324], [0.000802, 8.164594, 10.592785], [-1.767785, 11.227879, 7.001864], [-1.767786, 9.185689, 8.797324], [-1.767785, 11.227879, 10.592785], [7.070344, 2.040801, 7.001864], [3.538178, 6.122289, 8.797324], [7.070344, 2.040801, 10.592785], [5.30336, 5.10316, 7.0], [5.303359, 3.064903, 8.797324], [5.30336, 5.10316, 10.594649], [10.607521, 2.040801, 7.001864], [7.068542, 6.122289, 8.797324], [10.607521, 2.040801, 10.592785], [8.838933, 5.104086, 7.001864], [8.838933, 3.061897, 8.797324], [8.838933, 5.104086, 10.592785], [3.534771, 8.164594, 7.001864], [0.002605, 12.246082, 8.797324], [3.534771, 8.164594, 10.592785], [1.767787, 11.226952, 7.0], [1.767787, 9.188696, 8.797324], [1.767787, 11.226952, 10.594649], [7.071948, 8.164594, 7.001864], [3.532969, 12.246082, 8.797324], [7.071948, 8.164594, 10.592785], [5.30336, 11.227879, 7.001864], [5.30336, 9.185689, 8.797324], [5.30336, 11.227879, 10.592785], [9.614139, 1.24435, 17.254031], [11.474967, 1.459219, 15.724258], [9.614139, 1.24435, 14.023649], [9.241973, 4.467398, 17.254031], [11.102802, 4.682268, 15.724258], [9.241973, 4.467398, 14.023649], [6.636814, 2.533569, 17.254031], [8.497643, 2.748439, 15.724258], [6.636814, 2.533569, 14.023649], [4.031655, 0.59974, 17.254031], [5.892484, 0.81461, 15.724258], [4.031655, 0.59974, 14.023649], [6.264649, 5.756618, 17.254031], [8.125477, 5.971487, 15.724258], [6.264649, 5.756618, 14.023649], [3.65949, 3.822789, 17.254031], [5.520318, 4.037658, 15.724258], [3.65949, 3.822789, 14.023649], [1.054331, 1.88896, 17.254031], [2.915159, 2.103829, 15.724258], [1.054331, 1.88896, 14.023649], [5.520318, 12.202715, 17.254031], [0.31, 0.17, 15.724258], [5.520318, 12.202715, 14.023649], [5.892483, 8.979666, 17.254031], [7.753312, 9.194536, 15.724258], [5.892483, 8.979666, 14.023649], [3.287324, 7.045837, 17.254031], [5.148153, 7.260707, 15.724258], [3.287324, 7.045837, 14.023649], [0.682165, 5.112008, 17.254031], [2.542994, 5.326878, 15.724258], [0.682165, 5.112008, 14.023649], [12.219298, 3.178179, 17.254031], [-0.062165, 3.393049, 15.724258], [12.219298, 3.178179, 14.023649], [2.915159, 10.268886, 17.254031], [4.775987, 10.483756, 15.724258], [2.915159, 10.268886, 14.023649], [0.31, 8.335057, 17.254031], [2.170828, 8.549926, 15.724258], [0.31, 8.335057, 14.023649], [-2.295159, 6.401228, 17.254031], [-0.434331, 6.616097, 15.724258], [-2.295159, 6.401228, 14.023649], [-0.062166, 11.558105, 17.254031], [1.798663, 11.772975, 15.724258], [-0.062166, 11.558105, 14.023649], [-2.667325, 9.624276, 17.254031], [-0.806496, 9.839146, 15.724258], [-2.667325, 9.624276, 14.023649], [8.869808, 7.690447, 17.254031], [-3.411655, 7.905317, 15.724258], [8.869808, 7.690447, 14.023649], [-5.644649, 10.913496, 17.254031], [-3.783821, 11.128365, 15.724258], [-5.644649, 10.913496, 14.023649]]}, "relaxed": {"symbols": ["Te", "Mo", "Te", "Te", "Mo", "Te", "Te", "Mo", "Te", "Te", "W", "Te", "Te", "Mo", "Te", "Te", "Mo", "Te", "Te", "Mo", "Te", "Te", "W", "Te", "Te", "Mo", "Te", "Te", "Mo", "Te", "Te", "Mo", "Te", "Te", "W", "Te", "Te", "Mo", "Te", "Te", "Mo", "Te", "Te", "Mo", "Te", "Te", "W", "Te", "S", "W", "Se", "S", "W", "Se", "S", "W", "Se", "S", "W", "Se", "S", "W", "Se", "S", "W", "Se", "S", "W", "Se", "S", "W", "Se", "S", "W", "Se", "S", "W", "Se", "S", "W", "Se", "S", "W", "Se", "S", "W", "Se", "S", "W", "Se", "S", "W", "Se", "S", "W", "Se", "S", "W", "Se", "S", "W", "Se", "S", "W", "Se"], "cell": [[14.142292, 0.0, 0.0], [-7.071145, 12.247585, 0.0], [0.0, 0.0, 24.573448]], "positions": [[-0.001235, 2.040479, 7.002106], [-3.532544, 6.122532, 8.80046], [-0.004909, 2.041868, 10.598475], [-1.767808, 5.10337, 7.000117], [-1.767991, 3.065404, 8.799037], [-1.767194, 5.100846, 10.602077], [3.536788, 2.040714, 7.002184], [-0.002678, 6.121304, 8.799905], [3.535897, 2.040693, 10.600885], [1.76777, 5.104699, 7.00212], [1.76772, 3.061989, 8.800667], [1.77097, 5.105046, 10.598904], [-3.536951, 8.164376, 7.002209], [-7.06888, 12.246124, 8.800097], [-3.536287, 8.163825, 10.601389], [-5.303463, 11.227023, 7.0], [-5.302937, 9.188502, 8.800395], [-5.30081, 11.228971, 10.596193], [0.001288, 8.16434, 7.001965], [-3.53772, 12.24668, 8.799525], [-0.000877, 8.163428, 10.59384], [-1.767852, 11.228471, 7.002132], [-1.768748, 9.186022, 8.799976], [-1.768033, 11.228918, 10.600856], [7.069885, 2.040695, 7.00202], [3.538625, 6.122542, 8.799886], [7.071771, 2.037669, 10.595625], [5.303281, 5.103091, 7.000093], [5.302909, 3.064863, 8.800348], [5.301537, 5.10216, 10.60103], [10.607825, 2.04055, 7.002124], [7.067544, 6.12251, 8.799682], [10.61059, 2.042328, 10.599681], [8.838889, 5.104706, 7.002034], [8.839527, 3.06215, 8.800195], [8.836729, 5.107737, 10.596348], [3.534111, 8.164463, 7.002108], [0.002858, 12.24529, 8.79949], [3.535478, 8.166754, 10.598975], [1.767832, 11.226996, 7.000142], [1.767871, 9.189789, 8.800181], [1.766406, 11.228559, 10.602827], [7.072548, 8.164408, 7.002144], [3.53253, 12.246008, 8.800786], [7.072588, 8.163615, 10.600207], [5.303337, 11.228581, 7.002089], [5.303632, 9.185307, 8.799548], [5.302458, 11.224552, 10.598303], [9.613765, 1.244008, 17.572361], [11.475026, 1.459437, 16.043846], [9.612341, 1.24217, 14.344333], [9.241893, 4.467093, 17.572702], [11.103446, 4.682173, 16.043888], [9.24371, 4.464797, 14.348595], [6.636781, 2.534196, 17.572991], [8.498176, 2.747376, 16.046086], [6.634961, 2.536083, 14.34927], [4.031593, 0.598718, 17.571912], [5.892126, 0.814591, 16.043689], [4.031004, 0.598581, 14.342908], [6.263537, 5.7558, 17.57235], [8.126417, 5.971458, 16.044443], [6.267335, 5.758051, 14.344803], [3.66037, 3.821984, 17.57217], [5.520399, 4.038535, 16.044643], [3.659391, 3.82332, 14.342258], [1.054931, 1.889535, 17.572583], [2.916303, 2.103476, 16.043889], [1.058008, 1.889156, 14.345985], [5.520447, 12.203312, 17.572323], [0.311122, 0.170586, 16.045952], [5.520898, 12.205625, 14.346547], [5.89184, 8.979549, 17.571859], [7.752144, 9.194435, 16.044804], [5.8902, 8.981105, 14.343131], [3.287876, 7.045082, 17.572145], [5.147506, 7.260361, 16.043106], [3.285845, 7.042127, 14.345239], [0.681108, 5.11227, 17.572306], [2.542173, 5.325604, 16.044612], [0.679324, 5.11221, 14.345745], [12.219878, 3.178372, 17.571973], [-0.062675, 3.393217, 16.04369], [12.219395, 3.177729, 14.341396], [2.915431, 10.268445, 17.572456], [4.775704, 10.48477, 16.043764], [2.916656, 10.268391, 14.34315], [0.310408, 8.335089, 17.572803], [2.172759, 8.549197, 16.045445], [0.312057, 8.336302, 14.351523], [-2.295825, 6.400404, 17.572032], [-0.435474, 6.616762, 16.045153], [-2.296425, 6.403601, 14.34382], [-0.062304, 11.557932, 17.57186], [1.798409, 11.772172, 16.044211], [-0.061251, 11.559035, 14.342383], [-2.66748, 9.62464, 17.571916], [-0.80629, 9.84024, 16.043939], [-2.666931, 9.623719, 14.342721], [8.870235, 7.690769, 17.571646], [-3.412474, 7.905972, 16.043936], [8.870102, 7.690189, 14.342862], [-5.643312, 10.912556, 17.573448], [-3.783363, 11.12735, 16.044531], [-5.646509, 10.911629, 14.350517]]}}, "notes_on_the_results": {"warnings": ["One barrier is too near zero for this method to settle the type of alignment."]}, "run_times": ["r²SCAN+rVV10 relaxation of a free sheet in VASP, on 5×5 k-points (12 atoms): 1,678 s on 16 vCPUs (AMD EPYC).", "r²SCAN and HSE06 bands of a free sheet in VASP, on 6×6 k-points (12 atoms): 240 s on 60 vCPUs (AMD EPYC).", "r²SCAN bands of a free sheet with spin–orbit coupling in VASP, on 6×6 k-points (12 atoms): 184 s on 60 vCPUs (Intel Xeon).", "r²SCAN+rVV10 relaxation of a free sheet in VASP, on 10×10 k-points (3 atoms): 328 s on 16 vCPUs (Intel Xeon).", "r²SCAN and HSE06 bands of a free sheet in VASP, on 18×18 k-points (3 atoms): 591 s on 16 vCPUs (AMD EPYC).", "r²SCAN bands of a free sheet with spin–orbit coupling in VASP, on 36×36 k-points (3 atoms): 524 s on 16 vCPUs (AMD EPYC).", "r²SCAN+rVV10 search for the stack's spacing in VASP, on 2×2 k-points (105 atoms): 6,969 s on 60 vCPUs (AMD EPYC).", "r²SCAN+rVV10 relaxation of the stack in VASP, on 2×2 k-points (105 atoms): 2,893 s on 60 vCPUs (AMD EPYC).", "r²SCAN+rVV10 energy and dipole of the stack in VASP, on 2×2 k-points (105 atoms): 1,959 s on 60 vCPUs (AMD EPYC).", "r²SCAN+rVV10 energy and dipole of the stack's lower sheet in VASP, on 2×2 k-points (48 atoms): 983 s on 60 vCPUs (AMD EPYC).", "r²SCAN+rVV10 energy and dipole of the stack's upper sheet in VASP, on 2×2 k-points (57 atoms): 5,728 s on 60 vCPUs (AMD EPYC)."]}